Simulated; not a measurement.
{"property": "migration barrier of a dopant or an impurity", "host": "ZnTe", "host_structure": "zinc-blende", "guest": "Zr", "defect": "interstitial Zr", "charge": 2, "unpaired_electrons": 2, "choice_of_charge": "A rough first look in r²SCAN tried the charges +4, +3, +2, +1 and 0. This one was taken as the lowest of those over part of the gap. It needn't be the stable one at a given Fermi level.", "definition": "The highest point of the lowest path that was found on which the guest can travel without end in at least one direction, counted from the defect's lowest form (a form is a relaxed local minimum), at a fixed charge and spin. As for diffusion in equilibrium, the path needn't pass through that form, though a guest that starts there has to get out of it first. The guest may take a host atom's site while that atom stays beside it (within 3.3 Å for the lowest form, unless the path has a lower one, and about 4.7 Å on the way, or 0.3 Å more in the larger cell). It leaves out the energy to form the defect, and any trapping at others.", "method": "Plane-wave PAW DFT in our DFT code, on the host's r²SCAN lattice, with the supercell fixed and all atoms free. Forms were relaxed from many starts and joined by climbing-image elastic bands, in r²SCAN at 420 eV, in 64 sites with 2×2×2 k-points. The search then went on from its low forms and hops in 128 sites with one mean-value k-point. In all it took 134 relaxations and 81 bands in r²SCAN. r²SCAN's barrier is from single points on the deciding structures, at 520 eV with 2×2×2 k-points. HSE06's adds to each of those the change from r²SCAN to HSE06 in the 64-site cell, where both relaxed the forms and the bands. HSE06 had no search of its own. The number of unpaired electrons was held, and a path on which it changes could be lower. A charged cell has a uniform background, and no correction, which would nearly cancel in a barrier. There is no zero-point, thermal, spin–orbit or added dispersion term.", "known_errors": "Against measured barriers of interstitials, r²SCAN missed 13 in covalent semiconductors, mostly silicon, by 0.11 eV on average (at worst 0.75 too low); 5 of H, Li and He in TiO₂, SnO₂ and In₂O₃ by 0.42 eV on average (at worst 1.15 too low); and 10 loosely measured ones, most in nitrides, by 0.43 eV on average (at worst 1.15 too low). HSE06 did about as well. None was of a halogen or in HfO₂, ZrO₂ or Al₂O₃, and a measured barrier can include trapping or be along a harder direction. The search can miss a lower form or path. A second one, with other random starts and twice the effort, moved 3 of 97 barriers by over 0.1 eV. VASP, on the same structures, came within 0.02 eV of 18 r²SCAN barriers of closed-shell defects in hosts with a gap, on average, and 0.11 at worst.", "doubts": ["Some of these results are doubtful; see the notes after them."], "migration_barrier_eV": {"r2SCAN": 1.79, "HSE06": null}, "r2SCAN_barrier_is_for_travel": "in all three dimensions", "why_null": {"HSE06": "The runs for its lowest form or its highest saddle gave no result."}, "directions": {"about": "These are r²SCAN's as relaxed, and those by extent count from form A. Directions and planes are in the conventional cell, and stand for their equivalents, which together may span more dimensions than one path does. All but the lowest had a lighter search, and so are upper bounds.", "r2SCAN_barriers_by_extent_of_travel_eV": {"in all three dimensions": 1.83}}, "path": {"about": "Structures and energies here are r²SCAN's as relaxed, before the final single points, and energies count from form A. A letter stands for all of a form's copies by symmetry, and a hop may be taken either way. Up to five of the lowest forms are listed, with those on the path. Other atoms than those named may lie well off their sites.", "forms": {"A": {"r2SCAN_energy_eV": 0.0, "is": "Zr between the sites. Nearest to the guest are 4 Zn at 2.83 to 2.96 Å and 6 Te at 3.04 to 3.11 Å."}, "B": {"r2SCAN_energy_eV": 1.03, "is": "Zr on a site of Zn, with a displaced Zn atom 2.9 Å from it. Nearest to the guest are 4 Te at 2.83 to 2.86 Å and 1 Zn at 2.91 Å."}, "C": {"r2SCAN_energy_eV": 1.07, "is": "Zr between the sites. Nearest to the guest are 4 Te at 2.81 to 2.87 Å, 2 Zn at 2.89 Å and 4 Zn at 3.24 to 3.42 Å."}, "D": {"r2SCAN_energy_eV": 1.13, "is": "Zr on a site of Zn, with a displaced Zn atom 2.9 Å from it. Nearest to the guest are 4 Te at 2.82 to 2.84 Å and 1 Zn at 2.92 Å."}}, "hops": [{"hop": 1, "between": ["A", "D"], "largest_moves": "Zn by 3.0 Å and Zr by 2.7 Å", "r2SCAN_energies_along_it_eV": [0.02, 0.06, 0.34, 0.9, 1.61, 1.83, 1.62, 1.34, 1.23, 1.16, 1.14], "is_the_highest": true, "its_moments_or_occupations_change_on_the_way": true}], "a_sequence_of_hops_that_repeats": [1, 1], "at_the_highest_saddle": "Nearest to the guest are 3 Te at 2.81 to 2.84 Å, 1 Zn at 2.83 Å and 1 Zn at 3.52 Å."}, "other_spins_with_energies_over_this_lowest_form": [{"unpaired_electrons": 0, "is_a_closed_shell": true, "lowest_form_eV": {"r2SCAN": 0.41}, "top_of_its_path_eV": {"r2SCAN": 1.25}}], "r2SCAN_as_relaxed_by_sites_in_the_supercell_eV": {"64": 1.8, "128": 1.83, "64, for the larger cell's form and saddle": 1.8}, "structures": {"about": "The cells are the host's r²SCAN ones. The atoms are those within 4.5 Å of the guest, in Å from it, as r²SCAN relaxed them. The saddle needn't lie beside the lowest form.", "space_group": "F-43m (216)", "conventional_cell_ang": [[6.114, 0.0, 0.0], [0.0, 6.114, 0.0], [0.0, 0.0, 6.114]], "supercell_ang": [[0.0, 12.227, 12.227], [12.227, 0.0, 12.227], [12.227, 12.227, 0.0]], "lowest_form": ["Zr 0.00 0.00 0.00", "Zn 1.66 1.59 -1.66", "Zn 1.66 -1.66 1.60", "Zn -1.60 -1.67 -1.67", "Zn -1.70 1.71 1.71", "Te -3.04 0.03 0.03", "Te -0.04 3.04 0.04", "Te -0.04 0.04 3.05", "Te 3.11 0.01 0.01", "Te -0.02 -3.11 0.01", "Te -0.02 0.00 -3.11"], "highest_saddle": ["Zr 0.00 0.00 0.00", "Te -2.47 -0.83 -1.07", "Zn 0.20 1.56 2.35", "Te 0.85 2.47 -1.11", "Te 1.05 -1.10 2.40", "Zn 2.49 -2.43 0.48", "Zn 2.31 0.81 -2.59", "Zn -0.83 -2.29 -2.61", "Te -2.33 2.25 1.95", "Te 0.73 -3.75 -0.99", "Te 3.81 -0.72 -1.01", "Te 0.74 -0.74 -4.06"]}, "notes_on_the_results": {"doubts": ["The search reached its limit of time before it had tried every likely hop, so a lower path is likelier than usual.", "If the spin changes on the way, to 0 unpaired electrons, the barrier in r²SCAN could be as low as 1.25 eV. The crossing between the spins wasn't calculated."]}, "warnings_in_any_run_including_those_set_aside": {"cutoff_below_recommended": "The cutoff of 420 eV is below the recommended 500 eV.", "changed_orbitals": "An atom's p, d or f electrons moved to other orbitals or atoms between two SCF runs.", "neb_electronic_states": "The barrier may be based on energies from two different electronic states.", "neb_end_point": "The last end point is roughly 0.005 eV above its minimum, with a residual force of 0.0369 eV/Å, so the barrier from this end point is underestimated.", "lost_moment": "An atom or the cell lost its initial magnetic moment."}, "run_times": ["a first look at one charge, with several r²SCAN relaxations side by side, in our DFT code (65 atoms): 1,937 s on 16 vCPUs (AMD EPYC).", "a stretch of the search, which is many r²SCAN relaxations and elastic bands, in our DFT code, 7 runs (65 to 129 atoms): 6,006 to 8,119 s each on 32 vCPUs (AMD EPYC).", "r²SCAN single point, in our DFT code, 6 runs (65 atoms): 47 to 441 s each on 16 vCPUs (AMD EPYC).", "a stretch of the search, which is many r²SCAN relaxations and elastic bands, in our DFT code, 7 runs (65 to 129 atoms): 2,822 to 6,513 s each on 16 vCPUs (AMD EPYC).", "r²SCAN single point, at the higher cutoff and on the finer mesh, in our DFT code, 6 runs (129 atoms): 188 to 635 s each on 16 vCPUs (AMD EPYC).", "relaxations in r²SCAN and then in HSE06, in our DFT code, 3 runs (65 atoms): 450 to 699 s each on 16 vCPUs (AMD EPYC).", "relaxations in r²SCAN and then in HSE06, in our DFT code (65 atoms): 700 s on 32 vCPUs (AMD EPYC).", "elastic bands in r²SCAN and then in HSE06, with their ends' relaxations, in our DFT code, 5 runs (65 atoms): 1,631 to 5,896 s each on 32 vCPUs (AMD EPYC, Intel Xeon).", "HSE06 single point, in our DFT code (65 atoms): 334 s on 16 vCPUs (AMD EPYC).", "r²SCAN single points that test a closed shell against spin-polarised states, in our DFT code (129 atoms): 802 s on 16 vCPUs (AMD EPYC).", "r²SCAN and HSE06 single points that test a closed shell against spin-polarised states, in our DFT code, 2 runs (65 atoms): 2,982 to 3,000 s each on 16 vCPUs (AMD EPYC).", "r²SCAN and HSE06 single points that test a closed shell against spin-polarised states, in our DFT code, 2 runs (65 atoms): 2,431 to 4,261 s each on 32 vCPUs (AMD EPYC, Intel Xeon)."]}